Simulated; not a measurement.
{"formula": "MgAg12Al6", "space_group": "R-3", "property": "optical response and colour of a metal", "method": {"name": "r²SCAN", "program": "dft", "known_error": "In our tests on 21 metals, its reflectance near 633 nm missed the measured one by 4 percentage points in the median, but by 19 to 28 in copper, TiN and AuAl₂, and in an earlier test by 38 in VN."}, "notes": ["The spectrum is that of independent particles, without local fields or spin–orbit coupling. The free electrons' damping isn't calculated, but taken as 0.1 eV. The transitions between bands are smeared by 0.1 eV, and their lifetimes, which would smooth peaks and dips, are left out.", "A reflectance is a flat surface's at normal incidence, and the colour is that of its mirror reflection in daylight. They and ε are means over polarisations. The film is free-standing and has that mean ε, and the sunlight is AM1.5G. The sphere is far smaller than the wavelength, and a value for a range is a mean over photon energy.", "r²SCAN puts the filled d bands of Ag too high, so any transitions from them begin too low, in a true metal by some tenths of an eV.", "The lowest plasmon is taken as the first energy at which ε₁ rises through zero with an ε₂ under 2, or under 5 if that zero is sharp. The strongest peak of energy loss can lie far higher. Over 8 eV ε₁ often grazes zero, so the plasmon can be many eV wide, and another zero could have counted. Its energy hasn't been tested against measurement."], "structure": {"cell": {"a": 12.454, "c": 7.033}, "sites": [["Mg", "3a", 0, 0, 0], ["Ag", "18f", 0.0102, 0.1394, 0.6638], ["Ag", "18f", 0.0649, 0.5641, 0.672], ["Al", "18f", 0.0318, 0.2761, 0.3242]], "relaxed_in": "r²SCAN", "starting_structure": "a calculated one from the Alexandria database"}, "values": {"unscreened_plasma_energy_of_free_electrons_eV": 5.56, "least_unscreened_plasma_energy_over_polarisations_eV": 5.34, "polarisation_of_plasmon_and_onset": "along c", "lowest_plasmon_eV": 9.32, "interband_onset_eV": null, "reflectance_percent": {"450 nm": 69, "550 nm": 72, "633 nm": 72, "650 nm": 73}, "permittivity_at_633_nm": {"ε1": -16, "ε2": 19}, "interband_ε2": {"0.5 eV": 157, "0.75 eV": 74, "1 eV": 41, "1.25 eV": 30, "1.5 eV": 25, "2 eV": 18, "3 eV": 9.0, "5 eV": 3.8}, "plasmonic_quality_−ε1/ε2_at_633_nm": 0.85, "colour_CIELAB": {"L*": 88, "a*": 0, "b*": 2, "C*": 2}, "sunlight_absorbed_by_an_opaque_piece_percent": 24, "daylight_through_a_10_nm_film_percent": 23, "width_of_hyperbolic_range_eV": 0.0, "absorption_of_a_small_sphere_in_water_um2_per_um3": {"400 to 700 nm": 15, "700 to 1350 nm": 3.0}, "mean_interband_ε2_from_800_to_2500_nm": 56}, "ground_state": {"method": "r²SCAN", "program": "dft", "energy_above_hull_meV_per_atom": 25, "magnetic_order": "none"}, "notes_on_the_results": {"notes": ["The free electrons' plasma energy is 5.56 eV (5.3 across c and 6.0 along c). The plasmon is given for light polarised along c, where the crystal conducts best. With the transitions between bands, the lowest plasmon lies at 9.32 eV, where that polarisation's ε₁ rises through zero and ε₂, with the free electrons' part, is 1.9.", "For light polarised along c, the ε₂ of the transitions between bands is already over 1 at 0.3 eV, the lowest energy that is looked at, so no onset is given. A clear window, in which it stays under 1 just above the plasmon, is looked for only where the plasmon lies under 5 eV.", "At 633 nm, depending on the polarisation, it reflects 71% across c and 76% along c, a contrast of 6 points by the unrounded values.", "The absorption of a small sphere of it in water has no strong, clear peak between 0.5 and 5 eV, but rises to 135 μm² per μm³ by 5 eV. The sphere's plasmon needs ε₁ near −3.5 and a small ε₂."]}, "run_times": {"this_property": ["r²SCAN single point with independent-particle optics (19 atoms, 6×6×6 k-mesh, 225 bands, k·p interpolation between the k-points): 56 s on 16 vCPUs (AMD EPYC)."]}}